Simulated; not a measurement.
{"material": "amorphous SiO₂/largely crystalline HfO₂ with an oxide layer of 75% Ba and 25% Yb", "family": "dipole layers between amorphous silica and largely crystalline hafnia", "design": {"dopant": "Yb", "codopant": "Ba", "share": 75}, "added_cations_1e14_per_cm2": {"Ba": 5.44, "Yb": 1.81}, "method": "Learned potentials made this structure. NEP89 quenched the two films, and PET-MAD relaxed them, and then, with every mass set to 25 u, melted the middle of the stack at 5000 K, held it at 3200 K for 4.5 ps, cooled it to 1400 K in 9 ps and then to 100 K, and relaxed it. r²SCAN in VASP at 420 eV (PAW, Γ point, dipole correction) then relaxed it for up to 12 steps, towards 0.12 eV/Å. Atoms tagged 0 stayed where the potentials put them, and those tagged 2 moved as one body. A threshold shift is the vacuum step of a blank, which is the same stack with a layer of HfO₂, less this stack's. The learned potential is poor for open 4f shells, so it melted Lu in place of Yb, and only the DFT relaxation tells the two apart. There Yb is trivalent, with its 4f electrons held in the core, so their levels are left out of the gap. Our DFT code has no PAW file of Eu, Gd or Yb with 4f in the core, so VASP calculated these cells. The undoped ones are our DFT code's.", "check_against_measurements": "This method missed its check: for six elements, differences between mean shifts were 0.32 V off, where 0.25 was allowed and predicting no change gives 0.44. That supports a large change's direction, and not its size. The other quantities are unchecked. No measured shift was compared for Ba. No measured shift was compared for Yb.", "limits": "There is no silicon channel, gate metal or fixed charge, and the layer was put at the interface by hand. The potentials have no explicit long-range electrostatics. PET-MAD's energies favour large dipoles more than r²SCAN's do, so it probably exaggerates differences between layers. The slab's free faces can set its gap. The melt's height is fixed by an assumed volume for each oxide, which the added thickness mostly repeats.", "note": "This is one small glass. Its step scatters from glass to glass by 0.6 to 1.2 V, depending on the layer, so only the mean of many is a prediction. A state's shares are of its weight inside VASP's PAW spheres, and another division would give other shares.", "zero_of_the_shifts": "The blank only adds HfO₂ to HfO₂, which should shift nothing, yet its vacuum step lies 0.26 ± 0.05 V from that of the stack with no layer, for an unknown cause. So the zero of these shifts is unsure by about that much, and those from the blank were mostly more negative than the measured ones.", "threshold_shift_of_all_cells_V": {"mean": -1.179, "standard_error": 0.086, "cells": 127, "mean_from_the_stack_with_no_layer": -0.911}, "r2SCAN": {"vacuum_step_hafnia_less_silica_eV": -1.978, "slab_gap_eV": 2.612, "highest_filled_state_shares": {"O": 0.82, "Si": 0.0, "Hf": 0.0, "Ba": 0.16, "Yb": 0.02}, "lowest_empty_state_shares": {"O": 0.14, "Si": 0.0, "Hf": 0.86, "Ba": 0.0, "Yb": 0.0}, "threshold_shift_V": 0.971, "largest_force_left_eV_per_angstrom": 0.186, "dopants": {"Ba": {"effective_coordination_number": 4.59, "oxygen_bond_angstrom": 2.64, "share_of_its_oxygens_on_Si": 0.48, "share_of_its_oxygens_on_Hf": 0.43}, "Yb": {"effective_coordination_number": 5.43, "oxygen_bond_angstrom": 2.19, "share_of_its_oxygens_on_Si": 0.17, "share_of_its_oxygens_on_Hf": 0.75}}, "Si_O_Si_bridges": 45, "oxygens_on_one_Si": 6, "O_O_bonds": 0}, "structure_from_the_learned_potentials": {"cell_angstrom": [10.5, 10.5, 30.0], "elements": "O Si O Si O O O O O O Si O Si O O O O Si O Si O O O Si O O Si O O O O Si Si Si O O Si O Si O O O O O O O Si Si Si O Si O Si Si O Si O O O O Si O Si Si O O O O O O Si O O Hf O O Hf Hf Hf Hf O Hf O O Hf O Hf Hf Hf Hf O Hf O O O Hf O O Hf Hf O O O O O O O O O O O Hf Hf O O O O O Hf O Hf Hf O Hf Hf O O O Hf O O O O O O O Hf O O O O O O O O O Ba O O Yb Yb O Ba Ba Ba O O O O Ba Ba", "tags": "01110011101001001010010001100110000011100011000111010000011110111111101121121222211212222111122112211222212212121121222121121112222112111112121111111111111111111", "positions_angstrom": [[3.092, 1.121, 7.855], [9.804, 8.612, 11.881], [5.483, 5.944, 9.784], [6.82, 8.923, 11.421], [2.183, 6.984, 6.063], [3.866, 6.94, 8.104], [1.71, 2.228, 9.882], [10.187, 8.082, 10.389], [4.452, 0.366, 10.259], [9.058, 6.115, 8.773], [3.12, 10.156, 10.915], [5.565, 9.463, 7.696], [1.804, 0.98, 8.82], [10.334, 7.545, 13.014], [3.583, 2.873, 6.041], [0.832, 9.074, 6.702], [9.128, 1.256, 10.625], [8.568, 6.41, 7.262], [2.006, 10.147, 9.703], [7.041, 9.083, 8.258], [3.903, 4.361, 8.338], [8.228, 8.658, 12.145], [1.005, 6.893, 8.375], [4.42, 4.039, 6.823], [9.868, 6.897, 6.373], [5.862, 7.677, 11.864], [5.653, 1.121, 11.048], [9.535, 0.22, 5.694], [8.294, 2.97, 8.323], [0.474, 2.224, 12.278], [3.247, 8.773, 11.617], [8.001, 0.454, 6.226], [0.483, 0.132, 6.428], [3.167, 1.306, 6.249], [6.786, 10.088, 5.489], [8.024, 4.979, 6.64], [3.359, 5.041, 12.038], [7.592, 5.894, 11.411], [8.96, 5.012, 11.501], [7.524, 7.674, 7.504], [7.779, 2.079, 6.048], [0.487, 0.898, 7.875], [7.06, 8.865, 9.828], [10.326, 5.55, 10.764], [7.997, 10.326, 7.756], [5.934, 3.531, 7.03], [3.774, 6.914, 6.46], [8.165, 2.372, 9.875], [1.92, 2.216, 11.501], [2.611, 0.836, 11.988], [7.532, 3.424, 6.972], [5.044, 5.183, 12.224], [3.947, 5.738, 9.211], [5.308, 9.598, 6.099], [4.627, 8.132, 5.748], [0.841, 7.464, 6.851], [4.285, 0.281, 5.682], [6.684, 1.733, 9.921], [6.351, 10.372, 11.888], [10.397, 10.088, 12.204], [9.716, 1.131, 12.186], [4.343, 5.45, 5.995], [10.359, 6.681, 9.565], [6.0, 6.151, 11.29], [8.462, 3.601, 10.928], [2.748, 5.745, 13.315], [2.732, 3.521, 12.023], [3.023, 5.658, 10.536], [8.803, 1.333, 13.486], [1.712, 0.873, 5.617], [9.658, 6.421, 14.05], [5.304, 2.245, 12.083], [3.775, 3.13, 22.505], [6.634, 8.478, 19.014], [0.14, 8.777, 17.288], [8.976, 8.377, 24.459], [1.335, 8.335, 18.869], [10.273, 3.126, 24.087], [2.361, 8.378, 22.986], [5.025, 3.126, 24.089], [6.496, 10.126, 22.697], [6.604, 1.446, 19.057], [2.45, 10.086, 18.79], [9.025, 6.625, 22.501], [9.105, 10.151, 20.442], [8.976, 1.379, 24.459], [10.272, 6.625, 24.087], [10.274, 10.125, 24.088], [7.61, 1.376, 22.984], [1.654, 5.002, 18.889], [5.122, 8.509, 20.658], [3.942, 2.884, 20.45], [8.33, 6.366, 18.698], [9.025, 10.125, 22.502], [3.727, 8.379, 24.463], [6.923, 4.894, 18.796], [0.147, 6.062, 15.274], [3.726, 4.883, 24.463], [2.36, 4.879, 22.988], [4.019, 6.857, 20.405], [2.587, 8.408, 20.851], [0.917, 4.876, 24.509], [3.726, 1.379, 24.462], [8.976, 4.878, 24.46], [1.248, 6.628, 22.698], [0.502, 3.311, 18.897], [9.026, 3.126, 22.501], [6.169, 8.375, 24.507], [10.378, 1.134, 20.009], [6.498, 3.126, 22.698], [7.369, 8.224, 17.184], [5.024, 10.125, 24.088], [1.418, 1.484, 18.676], [7.863, 8.358, 20.73], [6.168, 1.376, 24.51], [6.236, 4.867, 16.948], [1.247, 3.126, 22.7], [1.247, 10.128, 22.699], [7.611, 4.876, 22.984], [7.961, 1.423, 20.896], [2.36, 1.378, 22.988], [9.403, 6.512, 20.391], [10.375, 8.486, 20.247], [7.61, 8.377, 22.984], [3.92, 10.118, 20.332], [5.182, 1.274, 20.563], [5.338, 10.048, 18.721], [3.775, 10.127, 22.504], [5.024, 6.625, 24.087], [6.496, 6.626, 22.697], [3.776, 6.629, 22.503], [3.197, 2.457, 18.615], [0.3, 6.464, 18.606], [0.918, 8.376, 24.511], [0.037, 4.919, 20.697], [2.587, 1.347, 20.869], [9.416, 3.148, 20.342], [8.092, 3.085, 18.83], [2.994, 4.839, 20.576], [0.918, 1.376, 24.511], [0.922, 1.248, 16.841], [6.168, 4.875, 24.509], [5.504, 3.568, 19.405], [4.091, 2.863, 15.276], [9.315, 5.077, 13.113], [2.801, 6.906, 18.821], [2.37, 8.228, 13.787], [6.001, 1.834, 17.252], [2.575, 4.645, 17.23], [4.513, 3.567, 17.131], [9.318, 7.142, 16.893], [7.944, 4.888, 20.815], [9.26, 0.22, 16.096], [5.841, 7.033, 15.273], [3.966, 0.274, 16.428], [4.188, 8.704, 15.391], [8.411, 7.083, 14.828], [7.931, 10.327, 18.827], [5.676, 6.516, 19.256], [1.706, 3.825, 14.844], [6.404, 2.908, 14.001]]}, "structure_after_r2SCAN": {"cell_angstrom": [10.5, 10.5, 30.0], "elements": "O Si O Si O O O O O O Si O Si O O O O Si O Si O O O Si O O Si O O O O Si Si Si O O Si O Si O O O O O O O Si Si Si O Si O Si Si O Si O O O O Si O Si Si O O O O O O Si O O Hf O O Hf Hf Hf Hf O Hf O O Hf O Hf Hf Hf Hf O Hf O O O Hf O O Hf Hf O O O O O O O O O O O Hf Hf O O O O O Hf O Hf Hf O Hf Hf O O O Hf O O O O O O O Hf O O O O O O O O O Ba O O Yb Yb O Ba Ba Ba O O O O Ba Ba", "tags": "01110011101001001010010001100110000011100011000111010000011110111111101121121222211212222111122112211222212212121121222121121112222112111112121111111111111111111", "positions_angstrom": [[3.092, 1.121, 7.855], [9.845, 8.666, 11.767], [5.505, 5.944, 9.748], [6.848, 8.941, 11.408], [2.183, 6.984, 6.063], [3.866, 6.94, 8.104], [1.738, 2.269, 9.836], [10.158, 8.138, 10.265], [4.46, 0.319, 10.322], [9.058, 6.115, 8.773], [3.097, 10.182, 10.996], [5.565, 9.463, 7.696], [1.804, 0.98, 8.82], [10.41, 7.519, 12.783], [3.583, 2.873, 6.041], [0.832, 9.074, 6.702], [9.202, 1.248, 10.501], [8.568, 6.41, 7.262], [2.003, 10.175, 9.753], [7.041, 9.083, 8.258], [3.903, 4.361, 8.338], [8.277, 8.694, 12.086], [1.005, 6.893, 8.375], [4.42, 4.039, 6.823], [9.868, 6.897, 6.373], [5.906, 7.678, 11.845], [5.654, 1.105, 11.094], [9.535, 0.22, 5.694], [8.294, 2.97, 8.323], [0.48, 2.294, 12.192], [3.166, 8.848, 11.804], [8.001, 0.454, 6.226], [0.483, 0.132, 6.428], [3.167, 1.306, 6.249], [6.786, 10.088, 5.489], [8.024, 4.979, 6.64], [3.384, 5.12, 12.033], [7.625, 5.874, 11.387], [8.998, 4.983, 11.412], [7.524, 7.674, 7.504], [7.779, 2.079, 6.048], [0.487, 0.898, 7.875], [7.054, 8.881, 9.822], [10.364, 5.545, 10.707], [7.997, 10.326, 7.756], [5.934, 3.531, 7.03], [3.774, 6.914, 6.46], [8.166, 2.339, 9.839], [1.946, 2.3, 11.451], [2.627, 0.941, 11.991], [7.532, 3.424, 6.972], [5.072, 5.216, 12.186], [3.947, 5.738, 9.211], [5.308, 9.598, 6.099], [4.627, 8.132, 5.748], [0.841, 7.464, 6.851], [4.285, 0.281, 5.682], [6.699, 1.683, 9.954], [6.353, 10.354, 11.943], [10.423, 10.135, 12.153], [9.758, 1.178, 12.064], [4.343, 5.45, 5.995], [10.364, 6.697, 9.535], [6.037, 6.158, 11.243], [8.449, 3.572, 10.898], [2.784, 5.868, 13.281], [2.723, 3.617, 11.984], [3.036, 5.723, 10.53], [8.782, 1.44, 13.303], [1.712, 0.873, 5.617], [9.723, 6.431, 13.826], [5.313, 2.24, 12.113], [4.017, 3.62, 21.888], [6.833, 8.956, 18.431], [0.409, 9.165, 16.584], [9.217, 8.867, 23.842], [1.548, 8.826, 18.196], [10.514, 3.616, 23.47], [2.603, 8.868, 22.37], [5.266, 3.616, 23.472], [6.738, 10.616, 22.08], [6.804, 1.928, 18.49], [2.634, 10.565, 18.21], [9.266, 7.115, 21.884], [9.321, 10.64, 19.851], [9.217, 1.869, 23.842], [10.514, 7.115, 23.47], [10.515, 10.615, 23.471], [7.851, 1.866, 22.367], [1.81, 5.527, 18.387], [5.324, 8.993, 20.024], [4.15, 3.349, 19.846], [8.445, 6.914, 18.174], [9.266, 10.615, 21.885], [3.968, 8.869, 23.846], [7.118, 5.362, 18.233], [0.228, 6.217, 15.069], [3.968, 5.373, 23.846], [2.602, 5.369, 22.371], [4.211, 7.348, 19.799], [2.815, 8.902, 20.259], [1.158, 5.366, 23.892], [3.968, 1.869, 23.845], [9.217, 5.368, 23.843], [1.489, 7.118, 22.081], [0.753, 3.78, 18.371], [9.268, 3.616, 21.884], [6.411, 8.865, 23.89], [10.576, 1.608, 19.403], [6.739, 3.616, 22.082], [7.57, 8.786, 16.598], [5.265, 10.615, 23.471], [1.637, 1.952, 18.109], [8.079, 8.852, 20.151], [6.41, 1.866, 23.893], [6.43, 5.321, 16.409], [1.488, 3.616, 22.083], [1.489, 10.618, 22.082], [7.852, 5.366, 22.367], [8.173, 1.923, 20.29], [2.601, 1.868, 22.371], [9.604, 7.026, 19.804], [10.575, 9.025, 19.567], [7.851, 8.867, 22.367], [4.131, 10.604, 19.723], [5.379, 1.763, 19.997], [5.562, 10.57, 18.162], [4.017, 10.618, 21.887], [5.265, 7.116, 23.47], [6.738, 7.116, 22.08], [4.017, 7.119, 21.886], [3.476, 2.809, 18.012], [0.448, 6.968, 18.069], [1.159, 8.867, 23.894], [0.233, 5.421, 20.104], [2.791, 1.838, 20.277], [9.638, 3.631, 19.74], [8.323, 3.592, 18.238], [3.2, 5.318, 20.002], [1.159, 1.866, 23.894], [1.061, 1.728, 16.312], [6.41, 5.365, 23.892], [5.726, 4.029, 18.835], [4.197, 3.25, 14.844], [9.398, 5.017, 13.016], [2.963, 7.376, 18.25], [2.227, 8.255, 14.012], [6.313, 2.298, 16.655], [2.771, 5.082, 16.79], [4.679, 4.048, 16.606], [9.453, 7.581, 16.41], [8.167, 5.373, 20.227], [9.236, 0.637, 15.747], [5.892, 7.4, 14.75], [4.218, 0.711, 15.823], [4.17, 8.905, 15.373], [8.451, 7.109, 14.515], [8.127, 10.804, 18.266], [5.861, 6.976, 18.69], [1.657, 3.906, 14.653], [6.614, 3.281, 13.76]]}, "run_times": ["melt and quench of 2 cells with the learned potential PET-MAD, 64 runs (161 atoms): 2,278 to 5,481 s each on 4 vCPUs (AMD EPYC, Intel Xeon).", "r²SCAN relaxation in VASP, 127 runs (161 atoms): 1,347 to 9,140 s each on 16 vCPUs (AMD EPYC, Intel Xeon).", "HSE06 single point in VASP, 4 runs (161 atoms): 1,898 to 2,344 s each on 16 vCPUs (AMD EPYC)."]}